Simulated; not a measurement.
{"formula": "Sc2Se2S", "space_group": "C2/m", "property": "point defect", "of": {"defect": "F on S's site"}, "method": {"name": "HSE06 supercell at one k-point, with the atoms held where r²SCAN left them after a search in PBEsol, and corrected for its size", "program": "VASP 6.6.1, with our DFT code for the band gap and the permittivities, and pydefect 0.10.1 for the correction"}, "notes": ["Charges from +1 to −1 were calculated, in a supercell of 50 atoms whose images lie 10.5 Å apart. There, at one mean-value k-point, away from Γ, VASP relaxed ten defect structures with PBEsol, and then, with r²SCAN, the best at each charge that the defect held. A relaxation stops, often at its first step in the second functional, once it is predicted to gain under 4 meV more in the first or 8 meV in the second, and that gain is counted. One that runs out of steps may have up to 50 meV left. The size correction (after Kumagai and Oba) uses a static permittivity of 21 to 25 by axis.", "Only the nearest neighbours are listed, so longer bonds may be left out.", "A shallow level's depth isn't the hybrid's own, since the model takes its mass and permittivity from the study in r²SCAN."], "caution": "Some of these results are doubtful; see the notes after them.", "values": {"host_band_gap_eV": 1.53, "stable_charges": [1, 0], "transition_levels": [{"charges": "+1/0", "above_valence_band_eV": 1.52, "below_conduction_band_eV": 0.01, "kind": "shallow donor"}]}, "structure": {"cell": {"a": 6.524, "b": 11.458, "c": 6.487, "beta": 107.19}, "sites": [["Sc", "2a", 0, 0, 0], ["Sc", "2d", 0, 0.5, 0.5], ["Sc", "4g", 0, 0.3376, 0], ["Se", "8j", 0.2422, 0.164, 0.252], ["S", "4i", 0.2746, 0, 0.7685]], "relaxed_in": "r²SCAN", "starting_structure": "a calculated one, made by putting other elements into a structure from the Materials Project or the Crystallography Open Database and relaxing it with the learned potential PET-OMat"}, "ground_state": {"method": "r²SCAN", "program": "our DFT code", "energy_above_hull_meV_per_atom": 8, "magnetic_order": "none"}, "notes_on_the_results": {"notes": ["VASP then ran HSE06 on two of the defect's structures and on the perfect cell, with the atoms held. Those are the states that were stable in r²SCAN or might become so, and the hybrid hasn't tested any other charge. The valence-band top is the perfect cell's highest level, moved by r²SCAN's step from its k-point to the true top, and the gap of 1.5 eV is HSE06's by our DFT code.", "As the Fermi level rises through the gap, the defect's charge goes from +1 to 0. (+1/0) is shallow: no deeper state of its electron was found, and a hydrogen-like model with a calculated band mass of 0.46 free-electron masses binds it by roughly 0.012 eV. No negative state was found to be stable in the gap.", "Counting from the valence-band top, the study from r²SCAN's energies, in the same gap, has (+1/0) shallow, about 0.012 eV from the conduction-band bottom by a hydrogen-like model.", "At a charge of +1, it has 3 Sc at 2.15 to 2.36 Å, where S had 4 Sc at 2.56 to 2.66 Å (of which 1 Sc is now 3.53 Å away), and lies 0.6 Å off the site.", "In HSE06 some of the charge is in a band at a charge of 0, so that state is left out.", "At a charge of −1 the extra electrons spread widely from each of the search's usual starting structures that settled in PBEsol, whose conduction band lies too low. So four distorted starting structures were relaxed again at a k-point where that band lies 0.39 eV higher. None gave a settled structure with those electrons localised in the gap. A DX centre isn't ruled out.", "These further numbers aren't settled. A state at a charge of 0 isn't counted, since some of the charge is in a band. If it is counted, then by HSE06's own states, at +1 and 0, (+1/0) lies 0.19 eV inside the conduction band. The energy of so spread an electron depends on the cell. At its one k-point, the perfect crystal's lowest empty level lies 0.39 eV above the conduction-band bottom, and the electron gains up to 0.11 eV by exchange with itself.", "The remaining notes are on the crystal's structure and ground state.", "At its size, the gap in r²SCAN is typically 20 to 40% too narrow, by our tests, and can be under half the real one."], "on_the_method": {"known_error": "Twenty donors' levels were 0.13 eV from measured ones on average, but the eight deeper than 0.1 eV were 0.3 off and the worst 1.2."}}, "run_times": {"this_property": ["Our DFT code, r²SCAN single point (10 atoms, 36 k-points): 5 s on 4 vCPUs (AMD EPYC 9R45).", "Our DFT code, HSE06 single point with band energies (10 atoms, 80 k-points, bands at 2 k-points): 2.6 min on 16 vCPUs (Intel Xeon).", "Our DFT code, r²SCAN single point with band energies (10 atoms, 100 k-points, bands at 4 k-points): 13 s on 4 vCPUs (Intel Xeon 6975P-C).", "Our DFT code, r²SCAN DFPT Γ-point phonons, permittivity and Born charges with their ground state (10 atoms, 80 k-points, further k-points of its own for the field's response): 3.5 min on 4 vCPUs (Intel Xeon Gold 6455B).", "pydefect, finite-size charge corrections, 10 runs: 2 to 4 s each on 4 vCPUs, summing to 27 s.", "Its runs, timed or not, include those on the perfect crystal, and the semilocal search for the defect's structures."]}}